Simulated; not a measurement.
{"material": "amorphous SiO₂/largely crystalline HfO₂ with an oxide layer of 50% Sn and 50% Te", "family": "dipole layers between amorphous silica and largely crystalline hafnia", "design": {"dopant": "Sn", "codopant": "Te", "share": 50}, "added_cations_1e14_per_cm2": {"Sn": 3.63, "Te": 3.63}, "method": "Learned potentials made this structure. NEP89 quenched the two films, and PET-MAD relaxed them, and then, with every mass set to 25 u, melted the middle of the stack at 5000 K, held it at 3200 K for 4.5 ps, cooled it to 1400 K in 9 ps and then to 100 K, and relaxed it. r²SCAN at 500 eV (PAW, Γ point, dipole correction) then relaxed it for up to 12 steps, towards 0.12 eV/Å. Atoms tagged 0 stayed where the potentials put them, and those tagged 2 moved as one body. The undoped stacks' and crystalline oxides' values were calculated beforehand in the DFT code, with the same PAW files. A threshold shift is the vacuum step of a blank, which is the same stack with a layer of HfO₂, less this stack's.", "check_against_measurements": "This method missed its check: for six elements, differences between mean shifts were 0.32 V off, where 0.25 was allowed and predicting no change gives 0.44. That supports a large change's direction, and not its size. The other quantities are unchecked. No measured shift was compared for Sn. No measured shift was compared for Te.", "limits": "There is no silicon channel, gate metal or fixed charge, and the layer was put at the interface by hand. The potentials have no explicit long-range electrostatics. PET-MAD's energies favour large dipoles more than r²SCAN's do, so it probably exaggerates differences between layers. The slab's free faces can set its gap. The melt's height is fixed by an assumed volume for each oxide, which the added thickness mostly repeats.", "note": "This is one small glass. Its step scatters from glass to glass by 0.6 to 1.2 V, depending on the layer, so only the mean of many is a prediction. A state's shares are as the DFT code divides it among the atoms, and another division would give other shares.", "zero_of_the_shifts": "The blank only adds HfO₂ to HfO₂, which should shift nothing, yet its vacuum step lies 0.26 ± 0.05 V from that of the stack with no layer, for an unknown cause. So the zero of these shifts is unsure by about that much, and those from the blank were mostly more negative than the measured ones.", "threshold_shift_of_all_cells_V": {"mean": -0.39, "standard_error": 0.078, "cells": 126, "mean_from_the_stack_with_no_layer": -0.134}, "r2SCAN": {"vacuum_step_hafnia_less_silica_eV": -2.007, "slab_gap_eV": 3.267, "highest_filled_state_shares": {"O": 0.78, "Si": 0.0, "Hf": 0.03, "Te": 0.18, "Sn": 0.01}, "lowest_empty_state_shares": {"O": 0.58, "Si": 0.03, "Hf": 0.03, "Te": 0.04, "Sn": 0.31}, "threshold_shift_V": 0.216, "largest_force_left_eV_per_angstrom": 0.066, "dopants": {"Sn": {"effective_coordination_number": 4.37, "oxygen_bond_angstrom": 1.988, "share_of_its_oxygens_on_Si": 0.5, "share_of_its_oxygens_on_Hf": 0.25}, "Te": {"effective_coordination_number": 3.63, "oxygen_bond_angstrom": 1.984, "share_of_its_oxygens_on_Si": 0.14, "share_of_its_oxygens_on_Hf": 0.57}}, "Si_O_Si_bridges": 40, "oxygens_on_one_Si": 16, "O_O_bonds": 0}, "structure_from_the_learned_potentials": {"cell_angstrom": [10.5, 10.5, 30.0], "elements": "O O Si O Si O Si O O O O Si O Si O O Si O O O O O O Si O O O O Si O O O Si Si Si O O Si O O Si O Si O O Si Si O O Si O Si Si O Si Si O O O O O O O O O O O Si O O Si Si Hf O O Hf O Hf Hf O O O O O O Hf O Hf O O O O O Hf Hf O Hf Hf O O Hf Hf O O Hf Hf Hf O O Hf O Hf O O O O O O Hf Hf O O O Hf O Hf O O O O O O O O O O O O Hf O O O Hf Hf O Te O Sn O Sn O O Sn O O O Te O Te Sn O O Te O O O O O", "tags": "111000110001001010101111110011110111101001001100010100001011100110110101222222112212222211212222122111211211212111222212121211211121111121121121111111111111111111111111", "positions_angstrom": [[7.353, 2.818, 10.371], [3.226, 5.45, 10.124], [0.166, 3.459, 12.751], [10.055, 2.446, 9.15], [4.059, 4.326, 6.2], [10.076, 6.903, 7.992], [2.48, 6.622, 10.955], [5.992, 3.298, 12.627], [9.13, 8.247, 6.113], [6.52, 6.773, 7.955], [8.006, 0.011, 6.045], [5.089, 8.201, 11.418], [5.602, 4.932, 6.134], [1.937, 6.441, 5.892], [1.479, 7.4, 9.909], [5.473, 0.71, 6.782], [4.554, 5.062, 15.912], [7.048, 4.171, 8.187], [6.346, 7.484, 12.169], [9.766, 10.467, 7.898], [9.006, 0.547, 10.421], [5.406, 8.171, 9.846], [10.457, 0.373, 12.437], [3.15, 1.327, 9.726], [4.712, 1.142, 10.176], [8.931, 6.728, 12.33], [3.003, 5.303, 5.354], [2.064, 6.485, 7.517], [9.054, 1.046, 11.974], [2.818, 2.042, 15.481], [2.847, 2.919, 9.924], [4.868, 6.511, 15.315], [3.913, 1.186, 6.626], [7.618, 6.795, 11.394], [7.569, 4.27, 9.743], [4.913, 9.732, 11.962], [2.458, 10.204, 13.13], [9.46, 9.825, 6.408], [6.99, 5.428, 10.744], [7.665, 1.368, 8.24], [1.809, 9.397, 6.149], [7.976, 7.738, 10.081], [6.841, 5.403, 7.131], [6.835, 9.361, 8.158], [7.51, 0.751, 12.451], [10.449, 3.885, 9.699], [6.793, 7.977, 9.014], [0.389, 10.054, 5.624], [3.007, 0.001, 5.917], [4.057, 10.282, 13.236], [3.948, 2.685, 5.908], [2.732, 4.32, 9.074], [1.074, 7.456, 8.352], [0.328, 6.162, 5.587], [9.141, 1.09, 8.914], [9.542, 6.713, 6.465], [1.643, 6.036, 12.203], [3.537, 4.511, 7.681], [2.083, 0.333, 10.623], [5.186, 3.776, 15.118], [1.136, 4.47, 8.794], [3.166, 1.264, 8.072], [1.465, 8.93, 7.712], [9.118, 4.767, 9.629], [3.627, 7.553, 11.619], [2.218, 7.992, 5.387], [0.792, 8.538, 12.283], [6.577, 4.608, 18.155], [8.254, 5.712, 6.352], [9.281, 2.556, 12.66], [6.946, 0.243, 7.288], [1.306, 10.072, 11.993], [9.811, 8.876, 24.209], [2.807, 2.379, 22.64], [8.056, 4.783, 24.635], [8.06, 0.968, 23.12], [9.805, 2.381, 22.637], [4.558, 0.968, 23.123], [2.964, 8.598, 20.583], [7.753, 0.899, 21.024], [2.807, 7.626, 22.624], [1.059, 10.02, 24.641], [4.986, 9.039, 20.752], [8.062, 10.025, 24.641], [9.809, 5.099, 22.821], [6.31, 8.877, 24.213], [6.308, 10.353, 22.831], [1.06, 6.214, 23.103], [6.362, 5.355, 19.609], [1.989, 5.088, 18.122], [4.556, 10.024, 24.646], [0.946, 1.258, 20.997], [9.814, 7.627, 22.621], [2.809, 3.632, 24.222], [6.308, 3.635, 24.217], [8.057, 2.339, 24.592], [2.917, 2.062, 20.359], [9.807, 3.633, 24.219], [9.81, 10.353, 22.825], [0.942, 8.941, 20.697], [1.973, 3.2, 17.044], [1.384, 6.94, 17.442], [4.56, 2.337, 24.597], [4.33, 6.477, 20.997], [6.297, 0.01, 20.127], [1.059, 0.968, 23.119], [2.663, 5.281, 20.055], [9.111, 0.032, 16.774], [1.059, 7.578, 24.579], [9.982, 7.532, 20.384], [1.059, 4.777, 24.637], [9.985, 2.872, 20.632], [3.798, 9.93, 17.144], [4.928, 1.382, 20.786], [6.309, 5.1, 22.815], [8.062, 7.584, 24.574], [6.304, 2.379, 22.636], [2.811, 5.097, 22.823], [0.559, 10.491, 19.303], [8.06, 6.217, 23.101], [1.111, 6.276, 21.008], [4.56, 4.781, 24.637], [8.129, 6.766, 21.007], [2.808, 8.875, 24.211], [8.195, 3.704, 20.823], [6.205, 3.367, 20.689], [1.054, 2.334, 24.594], [2.971, 4.616, 15.8], [9.754, 1.64, 19.108], [0.463, 3.841, 11.22], [6.311, 7.63, 22.622], [4.62, 9.54, 14.495], [1.354, 3.685, 20.411], [4.153, 3.867, 20.645], [7.374, 1.753, 15.551], [2.596, 7.899, 16.068], [4.562, 7.584, 24.574], [6.476, 3.038, 18.698], [6.203, 7.205, 20.528], [2.809, 10.352, 22.828], [7.94, 4.815, 14.584], [7.094, 0.311, 18.199], [4.559, 6.216, 23.102], [0.177, 6.82, 13.225], [1.048, 9.063, 17.755], [3.256, 2.983, 13.923], [1.443, 2.579, 13.282], [9.4, 4.992, 15.859], [4.356, 1.41, 13.194], [6.071, 1.738, 11.439], [2.735, 7.299, 19.077], [3.106, 2.672, 18.54], [4.611, 8.355, 16.028], [0.018, 3.567, 16.601], [7.937, 4.903, 17.357], [9.328, 9.3, 19.404], [8.07, 8.926, 17.66], [5.18, 5.0, 17.411], [2.035, 10.086, 16.422], [6.927, 3.204, 14.307], [6.51, 8.562, 16.564], [10.457, 4.731, 13.729], [8.28, 1.668, 17.307], [10.245, 6.798, 18.565], [0.027, 6.637, 15.542], [1.346, 1.067, 17.532], [6.83, 8.584, 19.224], [2.731, 10.482, 19.803]]}, "structure_after_r2SCAN": {"cell_angstrom": [10.5, 10.5, 30.0], "elements": "O O Si O Si O Si O O O O Si O Si O O Si O O O O O O Si O O O O Si O O O Si Si Si O O Si O O Si O Si O O Si Si O O Si O Si Si O Si Si O O O O O O O O O O O Si O O Si Si Hf O O Hf O Hf Hf O O O O O O Hf O Hf O O O O O Hf Hf O Hf Hf O O Hf Hf O O Hf Hf Hf O O Hf O Hf O O O O O O Hf Hf O O O Hf O Hf O O O O O O O O O O O O Hf O O O Hf Hf O Te O Sn O Sn O O Sn O O O Te O Te Sn O O Te O O O O O", "tags": "111000110001001010101111110011110111101001001100010100001011100110110101222222112212222211212222122111211211212111222212121211211121111121121121111111111111111111111111", "positions_angstrom": [[7.426, 2.842, 10.36], [3.249, 5.469, 10.114], [0.144, 3.549, 12.735], [10.055, 2.446, 9.15], [4.059, 4.326, 6.2], [10.076, 6.903, 7.992], [2.508, 6.644, 10.944], [5.928, 3.427, 12.466], [9.13, 8.247, 6.113], [6.52, 6.773, 7.955], [8.006, 0.011, 6.045], [5.105, 8.222, 11.427], [5.602, 4.932, 6.134], [1.937, 6.441, 5.892], [1.493, 7.402, 9.903], [5.473, 0.71, 6.782], [4.535, 5.4, 15.622], [7.048, 4.171, 8.187], [6.378, 7.519, 12.161], [9.766, 10.467, 7.898], [9.019, 0.552, 10.422], [5.414, 8.179, 9.853], [10.473, 0.487, 12.422], [3.19, 1.346, 9.712], [4.76, 1.122, 10.117], [8.969, 6.793, 12.274], [3.003, 5.303, 5.354], [2.064, 6.485, 7.517], [9.044, 1.117, 11.959], [2.964, 2.345, 15.362], [2.924, 2.939, 9.942], [4.822, 6.84, 14.986], [3.913, 1.186, 6.626], [7.644, 6.836, 11.37], [7.602, 4.298, 9.726], [4.915, 9.745, 11.984], [2.451, 10.267, 13.1], [9.46, 9.825, 6.408], [7.032, 5.454, 10.734], [7.665, 1.368, 8.24], [1.809, 9.397, 6.149], [7.994, 7.766, 10.055], [6.841, 5.403, 7.131], [6.835, 9.361, 8.158], [7.494, 0.821, 12.409], [10.459, 3.891, 9.674], [6.793, 7.977, 9.014], [0.389, 10.054, 5.624], [3.007, 0.001, 5.917], [4.042, 10.444, 13.16], [3.948, 2.685, 5.908], [2.758, 4.326, 9.081], [1.074, 7.456, 8.352], [0.328, 6.162, 5.587], [9.141, 1.09, 8.914], [9.542, 6.713, 6.465], [1.672, 6.077, 12.199], [3.537, 4.511, 7.681], [2.101, 0.387, 10.598], [5.194, 4.096, 14.888], [1.167, 4.44, 8.779], [3.166, 1.264, 8.072], [1.465, 8.93, 7.712], [9.145, 4.794, 9.578], [3.651, 7.564, 11.623], [2.218, 7.992, 5.387], [0.788, 8.634, 12.198], [6.506, 4.988, 17.928], [8.254, 5.712, 6.352], [9.26, 2.64, 12.647], [6.946, 0.243, 7.288], [1.305, 10.165, 11.952], [9.727, 9.314, 23.959], [2.723, 2.817, 22.39], [7.972, 5.221, 24.386], [7.976, 1.407, 22.871], [9.721, 2.819, 22.387], [4.474, 1.407, 22.874], [2.901, 9.003, 20.347], [7.608, 1.3, 20.738], [2.724, 8.065, 22.374], [0.975, 10.459, 24.391], [4.925, 9.473, 20.461], [7.978, 10.463, 24.392], [9.725, 5.537, 22.571], [6.226, 9.316, 23.963], [6.224, 10.792, 22.582], [0.977, 6.652, 22.854], [6.28, 5.785, 19.357], [1.935, 5.476, 17.876], [4.472, 10.462, 24.396], [0.86, 1.685, 20.755], [9.73, 8.065, 22.371], [2.726, 4.07, 23.972], [6.224, 4.073, 23.967], [7.973, 2.777, 24.343], [2.845, 2.48, 20.138], [9.723, 4.071, 23.969], [9.726, 10.791, 22.575], [0.883, 9.351, 20.459], [1.985, 3.57, 16.825], [1.325, 7.323, 17.22], [4.476, 2.775, 24.347], [4.257, 6.932, 20.757], [6.173, 0.468, 19.781], [0.975, 1.406, 22.869], [2.604, 5.697, 19.822], [9.205, 0.466, 16.583], [0.975, 8.016, 24.33], [9.916, 7.946, 20.141], [0.975, 5.215, 24.387], [9.92, 3.304, 20.376], [3.824, 10.146, 17.132], [4.826, 1.811, 20.569], [6.225, 5.538, 22.566], [7.978, 8.023, 24.325], [6.22, 2.818, 22.387], [2.727, 5.535, 22.573], [0.508, 10.896, 19.066], [7.976, 6.656, 22.852], [1.042, 6.702, 20.767], [4.476, 5.219, 24.388], [8.053, 7.196, 20.761], [2.725, 9.314, 23.962], [8.129, 4.12, 20.573], [6.123, 3.807, 20.466], [0.971, 2.772, 24.344], [2.957, 4.934, 15.543], [9.7, 2.042, 18.87], [0.467, 3.886, 11.199], [6.227, 8.068, 22.373], [4.634, 10.002, 14.542], [1.286, 4.109, 20.169], [4.082, 4.312, 20.444], [7.504, 2.107, 15.277], [2.59, 8.214, 15.87], [4.478, 8.022, 24.325], [6.354, 3.433, 18.495], [6.138, 7.644, 20.274], [2.725, 10.79, 22.578], [7.879, 5.198, 14.436], [7.086, 0.678, 17.865], [4.475, 6.654, 22.852], [0.207, 6.942, 13.152], [1.042, 9.454, 17.539], [3.278, 3.182, 13.722], [1.434, 2.707, 13.293], [9.362, 5.252, 15.704], [4.261, 1.57, 12.936], [6.079, 1.8, 11.38], [2.672, 7.681, 18.857], [3.104, 3.119, 18.34], [4.606, 8.609, 15.896], [-0.023, 3.837, 16.469], [7.914, 5.226, 17.189], [9.281, 9.705, 19.161], [8.049, 9.349, 17.44], [5.156, 5.422, 17.129], [2.145, 10.467, 16.298], [6.945, 3.554, 14.089], [6.504, 8.755, 16.417], [10.41, 4.832, 13.693], [8.332, 2.062, 17.058], [10.164, 7.197, 18.334], [0.022, 6.882, 15.377], [1.398, 1.449, 17.354], [6.82, 9.023, 18.998], [2.666, 10.907, 19.596]]}, "run_times": ["melt and quench of 2 cells with the learned potential PET-MAD, 64 runs (168 atoms): 2,907 to 5,144 s each on 4 vCPUs (AMD EPYC).", "r²SCAN relaxation, 128 runs (168 atoms): 144 to 926 s each on 16 vCPUs (AMD EPYC, Intel Xeon).", "HSE06 single point, 4 runs (168 atoms): 432 to 620 s each on 16 vCPUs (AMD EPYC)."]}